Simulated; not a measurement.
{"formula": "EuPO4", "space_group": "P2_1/c", "property": "the elastic constants, and the bulk, shear and Young's moduli, in a hybrid", "method": {"name": "small strains in a hybrid, starting from the crystal as relaxed in PBE0", "program": "dft", "run_in": "PBE0", "as_run": ["The DFT code strained the relaxed crystal in PBE0. Its stresses aren't corrected for its coarse k-mesh, since r²SCAN may not hold this insulator's state."], "in_general": "The crystal is strained slightly along each independent direction, in the hybrid that relaxed it and its own magnetic order. Each cell's atoms are relaxed on a coarse k-mesh, and r²SCAN's change of stress on a fine one corrects for that, except in a magnetic or correlated insulator, or where a strain nearly closes r²SCAN's gap. The moduli are Hill's means at 0 K. The DFT code relaxes the crystal and each strained cell's atoms, and gives the stresses. Our own scripts combine them and fit the constants."}, "notes": ["The DFT code strained the relaxed crystal in PBE0. Its stresses aren't corrected for its coarse k-mesh, since r²SCAN may not hold this insulator's state."], "structure": {"cell": {"a": 6.351, "b": 6.895, "c": 8.029, "beta": 126.04}, "sites": [["Eu", "4e", 0.1896, 0.1564, 0.2822], ["P", "4e", 0.3088, 0.6609, 0.1972], ["O", "4e", 0.1195, 0.6656, 0.6166], ["O", "4e", 0.1846, 0.5036, 0.2486], ["O", "4e", 0.3419, 0.6005, 0.0297], ["O", "4e", 0.4116, 0.2103, 0.1219]], "relaxed_in": "PBE0", "starting_structure": "a measured one from the Crystallography Open Database"}, "values": {"bulk_modulus_in_GPa": 123, "shear_modulus_in_GPa": 60, "Young's_modulus_in_GPa": 156}, "notes_on_the_results": {"notes": ["Elastic constants in GPa (atoms relaxed under strains of about 1%, x along a and y in the plane of a and b): C₁₁ = 245, C₁₂ = 72.7, C₁₃ = 83.4, C₂₂ = 226, C₂₃ = 80.4, C₃₃ = 182, C₄₄ = 58.8, C₅₅ = 57.0, C₆₆ = 55.3, C₁₅ = 2.0, C₂₅ = −16.8, C₃₅ = −16.8, C₄₆ = −11.3.", "A polycrystal, by Hill's mean: bulk modulus 123 GPa, shear modulus 60.3 GPa, Young's modulus 156 GPa, Poisson's ratio 0.29."]}, "run_times": {"this_calculation": ["PBE0 relaxation in a fixed cell for the elastic constants, 9 runs (24 atoms, 36 k-points, spin-polarised): from 2.5 min (4 steps) to 13 min (8 steps) on 16 vCPUs, summing to 47 min."]}}